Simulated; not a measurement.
{"formula": "Fe3CoB4", "space_group": "Pm", "property": "surface energy and work function", "of": {"face": "(0 0 1)", "terminations": ["Co, with B at 0.73 Å beneath it as cut", "Fe, with B at 0.70 Å beneath it as cut"]}, "method": {"name": "r²SCAN on a slab", "program": "dft", "known_error": "In our r²SCAN tests on four faces of Fe and Ni, work functions were 0.25 to 1.0 eV too low, and Fe's mean surface energy matched measurement; other magnets' are untested."}, "notes": ["Those differ slightly, which adds to the error of any difference between the runs, and can by itself fail a check.", "The slab was started in the crystal's magnetic order, and no other was tried at the face.", "The surface stress is rough: in our test on one face of a metal, it went from 0.8 to 1.9 N/m with the mesh and the thickness.", "The moments are sizes, for each element's outermost atoms, however deep those lie. Each is within a sphere whose radius is about 0.4 of its atom's shortest bond, so a change in that bond at the face changes the value by that alone.", "The cut breaks 33.8 Fe–Co (2.61 to 2.63 Å), 25.4 Co–B (2.11 Å), 25.4 Fe–B (2.13 to 2.16 Å) and 8.5 Fe–Fe (2.92 Å) bonds per nm², for the two new faces together.", "The slab's two sides differ, so its energy and stress are their means, and any pair of numbers is in the order of the terminations.", "The slab is bare and stoichiometric. A learned potential (PET-OMat) chose its cut and starting positions, from which r²SCAN relaxed it, with its middle held. A reconstruction may have been missed, and no other thickness was tried.", "The remaining notes are on the crystal's structure and ground state.", "r²SCAN puts the magnetic metals Cr, Fe and Co too low in energy beside many of their compounds, so one that has been made can seem unstable, most of all where that element is among its competing phases.", "r²SCAN can give a metal moments that are too large, or that the real one lacks, and can choose the wrong order."], "values": {"mean_surface_energy_J_per_m2": 2.74, "work_function_eV": [4.39, 3.75], "mean_tensile_surface_stress_averaged_over_directions_N_per_m": 0.0, "outer_atoms_move_out_from_slab_middle_A": [{"Co": -0.28}, {"Fe": -0.2}], "moment_within_spheres_of_topmost_atoms_μB": [{"Fe": 2.07}, {"Fe": 2.27}], "their_moment_within_spheres_in_the_crystal_μB": [{"Fe": 1.92}, {"Fe": 1.94}]}, "structure": {"cell": {"a": 4.012, "b": 2.949, "c": 5.389, "beta": 90.88}, "sites": [["Fe", "1a", 0, 0, 0], ["Fe", "1a", 0.2509, 0, 0.5112], ["Fe", "1b", 0.4905, 0.5, 0.8672], ["Co", "1b", 0.751, 0.5, 0.3609], ["B", "1a", 0.498, 0, 0.1586], ["B", "1a", 0.7544, 0, 0.6405], ["B", "1b", 0.2572, 0.5, 0.2259], ["B", "1b", 0.9825, 0.5, 0.715]], "relaxed_in": "r²SCAN", "starting_structure": "a calculated one from the Open Quantum Materials Database", "slab": {"atoms": 16, "thickness_A": 10.8, "surface_cell": {"a": 2.95, "b": 4.01, "gamma": 90.0}}}, "ground_state": {"method": "r²SCAN", "program": "dft", "energy_above_hull_meV_per_atom": 30, "magnetic_order": "antiferromagnetic"}, "run_times": {"this_property": ["The learned potential PET-OMat, first guess at the structure, which DFT may not use (16 atoms): 9 s on 4 vCPUs (AMD EPYC).", "The learned potential PET-OMat, screening and relaxations of candidate slabs, 4 runs: from 39 s (at most 96 atoms, 1 face) to 3.1 min (at most 96 atoms, 14 faces) on 16 vCPUs, summing to 5.4 min.", "r²SCAN relaxation in a fixed cell (96 atoms, 27 k-points, spin-polarised, cell with vacuum, 5 steps): 5.9 min on 16 vCPUs (AMD EPYC).", "r²SCAN single point (96 atoms, 56 k-points, spin-polarised, cell with vacuum): 46 min on 32 vCPUs (AMD EPYC).", "r²SCAN single point (16 atoms, 1,848 k-points, spin-polarised): 11 s on one H100 GPU.", "r²SCAN relaxation in a fixed cell, 3 runs (spin-polarised, cell with vacuum): from 39 s (16 atoms, 117 k-points, 5 steps) to 3.1 min (48 atoms, 52 k-points, 6 steps) on 16 vCPUs (AMD EPYC), summing to 5.9 min.", "r²SCAN single point, 5 runs (spin-polarised): from 40 s (16 atoms, 266 k-points, cell with vacuum) to 3.0 min (48 atoms, 114 k-points, cell with vacuum) on 16 vCPUs (AMD EPYC), summing to 7.6 min.", "Together these used 31 vCPU-hours and 11 s of an H100.", "These runs were for 4 cuts of its faces together."]}}